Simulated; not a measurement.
{"formula": "Zr2SeS2", "space_group": "C2/c", "property": "plasma frequency and Fermi velocity", "method": {"name": "r²SCAN", "program": "The DFT code and BoltzTraP2 26.3.1", "known_error": "In our tests on 28 metals, its plasma frequencies missed the measured ones by 13% in the median and were mostly too high, most of all in the magnets Fe and FeSn, at 1.7 and 2.6 times the measured."}, "notes": ["BoltzTraP2 interpolated the bands from 706 irreducible k-points. The sums over the Fermi surface are at 300 K, without spin–orbit coupling. The plasma frequency is Drude's, unscreened. All electrons are taken to have one mean free path λ, which isn't calculated. Correlations that make electrons heavier are left out."], "values": {"plasma_frequency_eV": 4.05, "rms_fermi_velocity_1e5_m_per_s": 5.35, "resistivity_times_mean_free_path_1e-16_ohm_m2": 17.1, "lowest_plasma_frequency_eV": 2.85, "highest_plasma_frequency_eV": 4.92, "resistivity_times_mean_free_path_along_best_axis_1e-16_ohm_m2": 12.2, "resistivity_times_mean_free_path_along_worst_axis_1e-16_ohm_m2": 29.3}, "structure": {"cell": {"a": 6.419, "b": 11.035, "c": 6.402, "beta": 110.39}, "sites": [["Zr", "8f", 0.2378, 0.0876, 0.0029], ["Se", "4e", 0, 0.4055, 0.25], ["S", "4e", 0, 0.0866, 0.25], ["S", "4e", 0, 0.7482, 0.25]], "relaxed_in": "r²SCAN", "starting_structure": "a calculated one from the Alexandria database"}, "ground_state": {"method": "r²SCAN", "program": "dft", "energy_above_hull_meV_per_atom": 38, "magnetic_order": "none"}, "notes_on_the_results": {"notes": ["The plasma frequency is 4.92 eV at 10° from the normal to the ab plane, 4.09 at 10° from a and 2.85 along b, with a root mean square of 4.05. On their own k-mesh, these sums have 0.46 states per eV and atom at the Fermi level.", "The resistivity times λ is 12.2 × 10⁻¹⁶ Ω m² at 10° from the normal to the ab plane, 17.0 at 10° from a and 29.3 along b, with a harmonic mean of 17.1."]}, "run_times": {"this_property": ["r²SCAN single point with band energies, 5 runs (10 atoms, 6×6×6 k-mesh): from 10 s (bands at 109 k-points) to 35 s (bands at 706 k-points) on 16 vCPUs (Intel Xeon), summing to 95 s.", "BoltzTraP2, band interpolation and Boltzmann transport, 3 runs (10 atoms, 6 bands): from 4 s (109 irreducible k-points) to 5 s (706 irreducible k-points) on 4 vCPUs (AMD EPYC), summing to 14 s.", "Together these used 26 vCPU-minutes."]}}